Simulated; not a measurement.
{"formula": "Ba3In2O6", "space_group": "I4/mmm", "property": "doping limits", "method": {"name": "r²SCAN supercells of the charged native defects, at one k-point, corrected for their size, and set against HSE06's band edges", "program": "VASP 6.6.1, with our DFT code for the band edges and the permittivity, and pydefect 0.10.1 for the correction", "known_error": "Where two crystals' limits differed by 0.75 eV or more, the one with the lower value had reached the higher measured carrier density in 26 of 26 p-type pairs, mostly against three oxides, and 36 of 47 n-type ones, and in wide gaps the limits can be too hopeful by 0.7 eV or more."}, "notes": ["The limits are from vacancies of Ba, In and O; interstitial Ba, In and O; the antisites O on Ba, O on In, Ba on O, In on O, In on Ba and Ba on In. Net charges are in brackets, with any spin. With its electrons paired, each is taken at its usual charges, or, if it has none, at growing charges of both signs, up to one that is too great for it, and beyond 4 only as far as its ions' full charges lead. Unpaired electrons are tried where one of those states has a level for them. A listed state needn't be the defect's stable one anywhere in the gap, and at a high charge may include carriers that the host traps beside it. The supercell has 99 atoms, and its images lie 12.6 Å apart. There, at one mean-value k-point, away from Γ, VASP relaxed 79 defect structures with PBEsol, and then, with r²SCAN, each defect's best at each charge that it held. A relaxation stops, often at its first step in the second functional, once it is predicted to gain under 4 meV more in the first or 8 meV in the second, and that gain is counted. One that runs out of steps may have up to 50 meV left. The size correction (after Kumagai and Oba) uses a static permittivity of 17 to 25 by axis.", "A limit is the Fermi level at which the first of these native defects costs nothing, and says nothing of whether a dopant dissolves or is shallow.", "The remaining notes are on the crystal's structure and ground state.", "The gap of an oxide of Zn, Cd, In or tetravalent Sn in r²SCAN is often half the real one."], "structure": {"cell": {"a": 4.203, "c": 21.653}, "sites": [["Ba", "2a", 0, 0, 0], ["Ba", "4e", 0, 0, 0.1831], ["In", "4e", 0, 0, 0.3977], ["O", "4e", 0, 0, 0.3016], ["O", "8g", 0, 0.5, 0.084]], "relaxed_in": "r²SCAN", "starting_structure": "a measured one from the Crystallography Open Database"}, "values": {"host_band_gap_eV": 2.1, "p_type_limit_above_valence_band_eV": 0.45, "n_type_limit_below_conduction_band_eV": -0.31, "growth_for_these_limits": "the best for each doping"}, "ground_state": {"method": "r²SCAN", "program": "our DFT code", "energy_above_hull_meV_per_atom": 0, "magnetic_order": "none"}, "notes_on_the_results": {"notes": ["Aligned by the mean electrostatic potential, HSE06's valence-band top lies 0.57 eV below r²SCAN's, and its conduction-band bottom 0.19 eV above r²SCAN's, whose gap is 1.33 eV with the supercell's settings. The chemical potentials are bounded by the crystal's competing phases, calculated in our DFT code with r²SCAN at 0 K, and by O₂ at 1000 K and 1 bar, with free energies from CODATA and the NIST-JANAF tables. Any lower form of its own formula is ignored.", "p-type limit: 0.45 eV, counted from the valence-band top into the gap. With the Fermi level there, the O vacancy (2+) costs nothing. This is in the growth that favours p-type doping most, with chemical potentials, counted from the elements at 0 K, of −4.42 eV for Ba, −3.35 eV for In and −1.10 eV for O, in equilibrium with O₂ gas at 1000 K and 1 bar and solid BaO from the Materials Project.", "In that growth, with the Fermi level at the valence-band top, the formation energies, in the order in which the donors would pin it, are −0.91 eV for the O vacancy (2+), 0.30 eV for In on O (5+), 0.34 eV for interstitial In (3+), 2.18 eV for Ba on O (4+), 0.69 eV for In on Ba (+), 1.66 eV for interstitial Ba (2+), 3.04 eV for In on O (3+), 3.90 eV for Ba on O (3+, spin 1/2), 4.07 eV for interstitial In (2+, spin 1/2), 5.19 eV for Ba on O (2+), 5.68 eV for In on O (2+, spin 1/2), 4.30 eV for O on In (+), 5.16 eV for interstitial In (+) and 6.74 eV for In on O (+). Around the O vacancy (2+), its 2 nearest In (at first 2.14 Å away) move about 0.2 Å outwards.", "n-type limit: −0.31 eV, counted from the conduction-band bottom into the gap, and so inside the band. Only with the Fermi level there would interstitial O (2−) cost nothing. This is in the growth that favours n-type doping most, with chemical potentials, counted from the elements at 0 K, of −2.24 eV for Ba, −0.08 eV for In and −3.28 eV for O, in equilibrium with solid BaO from the Materials Project and solid BaIn₄ from the Materials Project.", "In that growth, with the Fermi level at the conduction-band bottom, the formation energies, in the order in which the acceptors would pin it, are 0.62 eV for interstitial O (2−), 4.89 eV for O on Ba (4−), 3.73 eV for the In vacancy (3−), 3.00 eV for the Ba vacancy (2−), 6.64 eV for O on In (3−), 2.36 eV for In on Ba (−), 2.45 eV for Ba on In (−), 5.37 eV for the In vacancy (2−, spin 1/2), 6.70 eV for O on Ba (2−), 8.27 eV for O on In (2−, spin 1/2), 7.65 eV for O on Ba (−, spin 1/2) and 8.99 eV for O on In (−). Interstitial O (2−) has 2 In at 2.09 Å and 4 Ba at 2.84 Å.", "O on Ba (2+), O on Ba (+), O on In (3+), O on In (2+), In on Ba (2+) and O on Ba (3−) are left out, since each doesn't hold that charge here, and takes electrons from the valence band or from distant atoms. O on In (5−), O on In (4−), Ba on O (2−), Ba on O (−) and In on O (−) are left out, since each doesn't hold that charge here, and gives electrons to the conduction band or to distant atoms. Whether a defect holds a charge was tested only in PBEsol or r²SCAN, so a state that is left out might be held with the Fermi level between r²SCAN's band edge and HSE06's. Both limits lie beyond r²SCAN's own band edges, so such a state could pin the Fermi level sooner. A hole or an electron in a wide orbital that is made of a band's own states is taken to move with that band's edge from r²SCAN to HSE06. The formation energies above include that change, which is 0.57 eV for the In vacancy (2−, spin 1/2) and 0.57 eV for O on In (2−, spin 1/2)."]}, "run_times": {"this_property": ["Our DFT code, r²SCAN single point (11 atoms, 64 k-points): 6 s on 4 vCPUs (AMD EPYC).", "Our DFT code, HSE06 single point with band energies (11 atoms, 147 k-points, bands at 2 k-points): 84 s on 16 vCPUs (AMD EPYC).", "Our DFT code, r²SCAN single point with band energies (11 atoms, 147 k-points, bands at 4 k-points): 22 s on 4 vCPUs (Intel Xeon).", "Our DFT code, r²SCAN DFPT Γ-point phonons, permittivity and Born charges with their ground state (11 atoms, 100 k-points, further k-points of its own for the field's response): 35 s on 16 vCPUs (AMD EPYC).", "pydefect, finite-size charge corrections, 106 runs: 2 to 4 s each on 4 vCPUs, summing to 4.3 min.", "Its runs, timed or not, include those on the perfect crystal, and any on an element, but not those behind its hull of competing phases."]}}